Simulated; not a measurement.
{"property": "core-level binding energies and their shifts (XPS)", "surface": "bare α-Al₂O₃(0001)", "species": "BCl3 (boron trichloride), after a reaction on the surface. It is split into BCl2 (bonded to the surface's Al and O) and Cl (bonded to the surface's Al). Within the adsorbate 1 B–Cl bond opened. Within the slab 2 Al–O bonds opened.", "structure_from": "r²SCAN+rVV10 in our DFT code relaxed it, after a search with a learned potential. That search was for the whole adsorbate and met this product on the way, so other products may lie lower, and the barrier to it wasn't calculated. In that functional it lies at -2.92 eV from the clean slab and the free adsorbate.", "series": ["Core levels of the products of the adsorption of chlorinating gases on bare α-Al₂O₃(0001), changing the gas", "Core levels of the products of the adsorption of compounds of B on bare α-Al₂O₃(0001), changing the ligands", "Core levels of the products of the adsorption of the compounds MCl3 on bare α-Al₂O₃(0001), changing the central atom M", "Core levels of the products of the adsorption of BCl3 on bare oxides, changing the oxide", "Core levels of the products of the adsorption of BCl3 on bare Al₂O₃, changing its form and face", "Core levels of the products of the adsorption of BCl3 on α-Al₂O₃(0001), changing how the surface is ended"], "slab": "The slab was cut from the bulk crystal, with 4 Al–O₃–Al layers, of which the lowest is held. Its back is bare and relaxed. Here its cell has 56 Al, 84 O, B and 3 Cl in all, on 1.37 nm², which makes 0.73 of the added species per nm².", "definition": "A binding energy is the energy that takes one electron out of that atom's core shell, with the other electrons relaxed and the nuclei held, as in the main line of an X-ray photoelectron spectrum (XPS). It counts from the clean face's vacuum level, with the substrate's own lines held where they are on the clean face, as spectra are aligned in practice. A measured spectrum counts from the sample's Fermi level, and so lies several eV lower, so it's the distances between the lines here, the substrate's included, that compare with one. A shift is this line less the other, so that a positive one is a higher binding energy. Its initial-state part is the change in the depth of the shell's Kohn–Sham level without a hole, and its final-state part is the rest, which is negative where the hole is better screened. Satellites, multiplets and vibrations are left out.", "method": "Plane-wave PAW DFT in VASP 6.6.1, in r²SCAN, HSE06 and PBEsol, all on that one structure, with a cutoff of 450 eV, real-space projectors, Gaussian smearing of 0.05 eV, the Γ point, and the Coulomb kernel cut off across the vacuum. The PAW files are Al_GW, O, B and Cl_GW. Each energy is the difference of two self-consistent total energies, with and without the hole (ΔSCF). The hole is spherical and has no spin, and the rest of the core is frozen. The runs have no spin. The electron leaves the slab. Our own classical correction turns the thin slab, with a hole in every cell, into a thick solid with one hole. It treats the hole as a charge in a layered dielectric (after Komsa and Pasquarello, Phys. Rev. Lett. 110, 095505, 2013), whose permittivity is the slab's own answer to a field in r²SCAN. With a hole the bands' fillings are held, with few or no empty bands, so VASP's warnings of too few bands and of their order are expected. The energy is minimised until a step gains under 3 meV, or for at most 16 steps (twice, if those still gain over 30), in PBEsol from the ground state's orbitals, and then in each other functional from the last one's. That aims at the state which grows out of the ground state, though where the hole pulls an empty level down, electrons can drift into it. Charges are Bader's, from critic2, and count the hole's own. They're only a rough guide to a shift, since a hole makes its atom's basin swell, and the border between two atoms of one element moves easily. So a species' gain of Bader electrons overstates what the hole draws from the slab, most of all where its atom is bonded to the surface. A bond here is a distance within about 0.4 Å of the sum of two covalent radii.", "scale": "The calculation gives only differences, so each functional is made to match one measured line of each element, which no shift depends on: B 1s at 199.98 eV in BCl3 gas (as given by Beach, 1985); Cl 2p3/2 at 207.39 eV in HCl gas (as given by Beach, 1985); O 1s at 539.9 eV in H2O gas (as given by Ozaki et al., 2016); Al 2p3/2 at 72.7 eV from the Fermi level in aluminium (as given by Preobrajenski et al., 2021), with HSE06 made to match r²SCAN on AlCl3 gas instead. ", "known_errors": "Our lab check was on OH, water and small molecules on oxides, half of them on TiO₂. r²SCAN missed 14 measured shifts between two lines of one element in one sample by 0.30 eV on average, or 11% of their mean size (HSE06 by 0.31 eV and PBEsol by 0.29 eV), and by 1.1 at most, and had the right sign in 14 of the 14 of 0.2 eV or more. It missed 4 distances between lines of unlike elements by 0.34 eV on average, or 0.16% (HSE06 by 0.26 eV and PBEsol by 0.53 eV), and by 0.5 at most. That met our own marks. It had no case like this one, with such a species on this sort of substrate, so these values' errors may be larger. The scale of Al is set in a metallic crystal, and carries over to other materials less well. On such scales r²SCAN's binding energies of gases were off from measurements by -0.1 to +0.1 eV for Sn, -1.2 to -0.3 eV for Ti, -1.1 to -0.3 eV for Cr, +0.3 to +0.4 eV for Fe and +0.2 to +0.9 eV for Co (at most 0.3%), and no other element was tested. A distance between such a line and another element's has that error too, and shifts between like compounds should be surer. On the molecules by which we chose the PAW files, r²SCAN's shifts differed on average from those of all-electron PySCF, whose whole core relaxes, by 0.10 eV for B (3%; 5 molecules; 0.12 eV in the final-state part alone), 0.09 eV for Cl (3%; 7 molecules; 0.03 eV in the final-state part alone), 0.03 eV for O (2%; 8 molecules; 0.05 eV in the final-state part alone) and 0.15 eV for Al (6%; 6 molecules; 0.09 eV in the final-state part alone). In tests on a few insulators and semiconductors, a line moved by 0.03 eV on average and 0.16 at most with the holes twice as far apart, at the same coverage (21 holes, in PBEsol); by 0.03 eV on average and 0.10 at most with a thicker slab (9 holes, in PBEsol); by 0.01 eV on average and 0.08 at most with a finer k-mesh (15 holes, in PBEsol); by 0.03 eV on average and 0.13 at most with a cutoff of 600 eV and exact projectors (9 holes, in r²SCAN). Between our thin slabs of one compound, the distance of the substrate's own lines from each other varies by up to about 0.4 eV (0.7 in SrTiO₃). No shift of a surface species from a free molecule was checked against measurements, and such a one also has the error of the face's vacuum level. The lines are for this coverage, and include the field of the species in the other cells. In three PBEsol tests outside metals, a quarter of the coverage moved a line by 0.14 to 0.37 eV, or 14 to 27% of the species' change to the vacuum level. A line also depends on its structure: bonds 0.02 Å shorter moved one molecule's Hf 4f by 0.22 eV.", "substrate": {"about": "Its own lines are of a hole on one atom near the clean slab's middle, which is only 3 Å under its outermost atoms, moved by their initial-state shifts to the mean of that element's atoms there.", "binding_energy_eV": {"Al 2p3/2": {"r²SCAN": 78.69, "HSE06": 78.57, "PBEsol": 78.47}, "O 1s": {"r²SCAN": 535.34, "HSE06": 535.24, "PBEsol": 535.46}}, "electronic_permittivity_in_the_slab's_middle_in_r²SCAN": 3.2, "change_of_the_vacuum_level_from_the_clean_face's_in_r²SCAN_eV": 0.75}, "lines": [{"line": "B 1s", "atom": "B1", "which_is": "B in BCl2, bonded to 2 Cl, and to 2 O of the surface", "atoms_like_it_with_itself": 1, "bond_lengths_ang": {"Cl": [1.97, 2.03], "surface O": [1.4, 1.46]}, "height_over_the_clean_face's_outermost_heavy_atom_ang": 1.2, "binding_energy_eV": {"r²SCAN": 198.65, "HSE06": 198.6, "PBEsol": 198.64}, "shifts": [{"from": "free BCl3's B bonded to 3 Cl", "eV": {"r²SCAN": -1.33, "HSE06": -1.38, "PBEsol": -1.34}, "initial-state_part_in_r²SCAN_eV": -0.29, "final-state_part_in_r²SCAN_eV": -1.04}], "in_r²SCAN": {"bader_charge_without_and_with_the_hole_e": [2.2, 1.42], "species'_gain_of_bader_electrons_with_the_hole": 0.81, "correction_for_the_hole's_images_already_included_eV": 2.36}}, {"line": "Cl 2p3/2", "atom": "Cl2", "which_is": "Cl in BCl2, bonded to B, and to Al of the surface", "atoms_like_it_with_itself": 2, "bond_lengths_ang": {"B": [1.97], "surface Al": [2.44]}, "height_over_the_clean_face's_outermost_heavy_atom_ang": 2.3, "binding_energy_eV": {"r²SCAN": 204.91, "HSE06": 204.89, "PBEsol": 204.92}, "shifts": [{"from": "free BCl3's Cl bonded to B", "eV": {"r²SCAN": -1.96, "HSE06": -2.0, "PBEsol": -1.95}, "initial-state_part_in_r²SCAN_eV": -0.62, "final-state_part_in_r²SCAN_eV": -1.34}], "in_r²SCAN": {"bader_charge_without_and_with_the_hole_e": [-0.72, 0.01], "species'_gain_of_bader_electrons_with_the_hole": 0.2, "range_of_the_like_atoms'_initial-state_shifts_from_this_one_eV": [0.0, 0.22], "correction_for_the_hole's_images_already_included_eV": 2.43}}, {"line": "Cl 2p3/2", "atom": "Cl3", "which_is": "Cl, bonded to Al of the surface", "atoms_like_it_with_itself": 1, "bond_lengths_ang": {"surface Al": [2.12]}, "height_over_the_clean_face's_outermost_heavy_atom_ang": 2.8, "binding_energy_eV": {"r²SCAN": 203.28, "HSE06": 203.25, "PBEsol": 203.34}, "shifts": [{"from": "free BCl3's Cl bonded to B", "eV": {"r²SCAN": -3.59, "HSE06": -3.64, "PBEsol": -3.52}, "initial-state_part_in_r²SCAN_eV": -2.71, "final-state_part_in_r²SCAN_eV": -0.88}], "in_r²SCAN": {"bader_charge_without_and_with_the_hole_e": [-0.83, 0.03], "species'_gain_of_bader_electrons_with_the_hole": 0.13, "correction_for_the_hole's_images_already_included_eV": 2.54}}, {"line": "O 1s", "atom": "O4", "which_is": "surface O bonded to 2 Al, and to B of the species", "atoms_like_it_with_itself": 2, "bond_lengths_ang": {"Al": [1.86, 2.04], "species B": [1.4]}, "height_over_the_clean_face's_outermost_heavy_atom_ang": 0.5, "binding_energy_eV": {"r²SCAN": 536.81, "HSE06": 536.72, "PBEsol": 536.87}, "shifts": [{"from": "the substrate's own line", "eV": {"r²SCAN": 1.48, "HSE06": 1.49, "PBEsol": 1.4}, "initial-state_part_in_r²SCAN_eV": 1.27, "final-state_part_in_r²SCAN_eV": 0.21}], "in_r²SCAN": {"bader_charge_without_and_with_the_hole_e": [-1.64, -0.95], "range_of_the_like_atoms'_initial-state_shifts_from_this_one_eV": [0.0, 0.3], "correction_for_the_hole's_images_already_included_eV": 2.3}}, {"line": "Al 2p3/2", "atom": "Al5", "which_is": "surface Al bonded to 3 O, and to Cl of the species", "atoms_like_it_with_itself": 2, "bond_lengths_ang": {"O": [1.74, 1.76, 1.86], "species Cl": [2.12]}, "height_over_the_clean_face's_outermost_heavy_atom_ang": 0.7, "binding_energy_eV": {"r²SCAN": 78.66, "HSE06": 78.59, "PBEsol": 78.52}, "shifts": [{"from": "the substrate's own line", "eV": {"r²SCAN": -0.03, "HSE06": 0.02, "PBEsol": 0.05}, "initial-state_part_in_r²SCAN_eV": -0.36, "final-state_part_in_r²SCAN_eV": 0.33}], "in_r²SCAN": {"bader_charge_without_and_with_the_hole_e": [2.47, 2.88], "range_of_the_like_atoms'_initial-state_shifts_from_this_one_eV": [0.0, 0.28], "correction_for_the_hole's_images_already_included_eV": 2.33}}, {"line": "Al 2p3/2", "atom": "Al6", "which_is": "surface Al bonded to 3 O, and to Cl of the species", "atoms_like_it_with_itself": 1, "bond_lengths_ang": {"O": [1.7, 1.7, 1.81], "species Cl": [2.27]}, "height_over_the_clean_face's_outermost_heavy_atom_ang": 0.4, "binding_energy_eV": {"r²SCAN": 79.47, "HSE06": 79.41, "PBEsol": 79.29}, "shifts": [{"from": "the substrate's own line", "eV": {"r²SCAN": 0.77, "HSE06": 0.83, "PBEsol": 0.82}, "initial-state_part_in_r²SCAN_eV": 0.48, "final-state_part_in_r²SCAN_eV": 0.29}], "in_r²SCAN": {"bader_charge_without_and_with_the_hole_e": [2.46, 2.87], "correction_for_the_hole's_images_already_included_eV": 2.26}}, {"line": "Al 2p3/2", "atom": "Al7", "which_is": "surface Al bonded to 5 O", "atoms_like_it_with_itself": 1, "bond_lengths_ang": {"O": [1.8, 1.85, 1.86, 1.86, 1.88]}, "height_over_the_clean_face's_outermost_heavy_atom_ang": -1.5, "binding_energy_eV": {"r²SCAN": 78.98, "HSE06": 78.88, "PBEsol": 78.78}, "shifts": [{"from": "the substrate's own line", "eV": {"r²SCAN": 0.29, "HSE06": 0.31, "PBEsol": 0.31}, "initial-state_part_in_r²SCAN_eV": 0.14, "final-state_part_in_r²SCAN_eV": 0.15}], "in_r²SCAN": {"bader_charge_without_and_with_the_hole_e": [2.5, 2.95], "correction_for_the_hole's_images_already_included_eV": 2.12}}], "agreement_of_the_functionals": {"shifts_whose_sign_they_agree_on": 6, "shifts_whose_sign_they_disagree_on": 0, "other_shifts_within_0.1_eV_of_zero_in_one_or_more": 1, "their_mean_span": "0.07 eV, or 5% of the shifts' mean size"}, "clean_face's_top_atoms'_binding_energies_in_r²SCAN_eV": ["Al bonded to 3 O, 0.0 Å deep: 79.04", "O bonded to 3 Al, 0.1 Å deep: 535.48", "Al bonded to 6 O, 1.0 Å deep: 78.19", "Al bonded to 6 O, 1.3 Å deep: 78.65"], "structure": {"about": "In Å, with z along the outward normal. The atoms with lines are numbered, and the rest of the species and the slab's nearest atoms follow.", "cell_ang": [[12.576, 0.0, 0.0], [-6.288, 10.891, 0.0], [0.0, 0.0, 20.0]], "atoms": ["B1 0.00 0.00 0.00", "Cl2 0.23 1.61 1.12", "Cl3 -3.33 0.09 1.64", "O4 -1.20 -0.28 -0.65", "Al5 -3.03 0.06 -0.46", "Al6 1.56 -1.79 -0.76", "Al7 -1.08 -2.29 -2.62", "Cl 0.66 -1.42 1.29", "O 1.05 -0.06 -1.01", "O 3.12 -2.21 -1.27", "O 0.28 -2.69 -1.42", "O -3.16 1.56 -1.33", "O -4.08 -1.05 -1.31", "O -0.70 -3.81 -3.50", "O 0.03 -1.00 -3.39", "O -2.64 -1.71 -3.45", "O -2.21 -3.03 -1.32", "Al -0.26 0.50 -2.29", "Al 0.68 2.99 -0.84", "O -0.56 2.04 -1.51", "Al 0.71 -4.26 -2.19", "Al -3.77 -2.60 -2.12", "O 2.21 -4.64 -1.27", "Al -2.00 -4.71 -1.14", "Al -4.68 1.98 -2.15", "O -5.83 0.90 -1.28", "O -1.61 0.89 -3.46", "O 1.81 -3.29 -3.46", "Al 4.26 -1.12 -2.14", "O -3.49 -4.12 -3.42", "Al 3.39 -3.71 -2.43", "O 2.84 -0.63 -3.41"]}, "run_times": ["the ground state of a slab in VASP, in PBEsol and then r²SCAN and then HSE06, with its answer to a field (144 atoms): 2,122 s on 16 vCPUs (Intel Xeon).", "a core hole of a slab in VASP, in PBEsol and then r²SCAN and then HSE06, 7 runs (144 atoms): 587 to 1,110 s each on 16 vCPUs (AMD EPYC, Intel Xeon)."]}